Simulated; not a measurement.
{"formula": "La2RuIr3Ge4", "space_group": "P-4m2", "property": "electric field gradients and quadrupole couplings", "method": {"name": "r²SCAN", "program": "dft", "known_error": "These runs use's own PAW data, which differ from the ground state's."}, "notes": ["The gradients are for atoms at rest. Vzz is the tensor's principal value of largest size. A coupling is the size of eQVzz/h, for the isotope's tabulated quadrupole moment Q (Stone, IAEA, INDC(NDS)-0833, 2021). A site's number counts its element's sites in the structure's order.", "Spin–orbit coupling is left out, which can move the gradients at and beside Ir. In our tests it moved some heavy elements' by next to nothing, and Bi's in Bi₂Se₃ by over half."], "caution": "Some of these results are doubtful; see the notes after them.", "values": {"sites": {"La": {"Vzz_1e21_V_per_m2": 2.22, "asymmetry": 0.5, "isotope": "139La", "quadrupole_coupling_size_MHz": 11.0, "highest_NQR_line_MHz": 2.3}, "Ru": {"Vzz_1e21_V_per_m2": 5.24, "asymmetry": 0.0, "isotope": "101Ru", "quadrupole_coupling_size_MHz": 58.2, "highest_NQR_line_MHz": 17.5}, "Ir1": {"Vzz_1e21_V_per_m2": 21.7, "asymmetry": 0.0, "Vzz_axis": "along c", "isotope": "191Ir", "quadrupole_coupling_size_MHz": 428, "highest_NQR_line_MHz": 214}, "Ir2": {"Vzz_1e21_V_per_m2": -7.34, "asymmetry": 0.15, "Vzz_axis": "along c (towards a neighbouring Ge)", "isotope": "191Ir", "quadrupole_coupling_size_MHz": 145, "highest_NQR_line_MHz": 72.7}, "Ge1": {"Vzz_1e21_V_per_m2": -5.09, "asymmetry": 0.0, "isotope": "73Ge", "quadrupole_coupling_size_MHz": 24.1, "highest_NQR_line_MHz": 4.02}, "Ge2": {"Vzz_1e21_V_per_m2": -5.1, "asymmetry": 0.0, "isotope": "73Ge", "quadrupole_coupling_size_MHz": 24.2, "highest_NQR_line_MHz": 4.03}, "Ge3": {"Vzz_1e21_V_per_m2": -3.57, "asymmetry": 0.41, "isotope": "73Ge", "quadrupole_coupling_size_MHz": 16.9, "highest_NQR_line_MHz": 2.78}}}, "structure": {"cell": {"a": 4.336, "c": 9.945}, "sites": [["La", "2g", 0, 0.5, 0.2511], ["Ru", "1a", 0, 0, 0], ["Ir", "1b", 0.5, 0.5, 0], ["Ir", "2g", 0, 0.5, 0.6257], ["Ge", "1c", 0.5, 0.5, 0.5], ["Ge", "1d", 0, 0, 0.5], ["Ge", "2g", 0, 0.5, 0.8761]], "relaxed_in": "r²SCAN", "starting_structure": "a calculated one from the Alexandria database"}, "ground_state": {"method": "r²SCAN", "program": "dft", "energy_above_hull_meV_per_atom": 14, "magnetic_order": "none"}, "notes_on_the_results": {"notes": ["By Löwdin's projections in the DFT code, Ir1's d orbitals hold 8.09 electrons, and dxy + dx²−y² − (dxz + dyz)/2 − dz² is −0.21, with z along the axis of Vzz; Ir2's d orbitals hold 8.11 electrons, and dxy + dx²−y² − (dxz + dyz)/2 − dz² is −0.06, with z along the axis of Vzz. These counts move charge from anions to cations, so they compare only between sites with like neighbours, and to about 0.03 electron. A positive imbalance makes Vzz more positive, but uneven p orbitals, which aren't counted, often outweigh it.", "The gradient at Ir1 and Ir2 is less sure than the known error says.", "At La, Ru, Ge1, Ge2 and Ge3, a coarser mesh of k-points may change the gradient by up to a quarter, or by 0.04 × 10²¹ V/m² where it is small."]}, "run_times": {"this_property": ["r²SCAN single point with electric field gradients (10 atoms, 2,250 k-points): 3.7 min on 4 vCPUs (Intel Xeon).", "r²SCAN single point with electric field gradients on a coarser k-mesh as a check (10 atoms, 968 k-points): 77 s on 4 vCPUs (Intel Xeon).", "r²SCAN single point (10 atoms, 486 k-points): 54 s on 4 vCPUs (AMD EPYC).", "Together these used 23 vCPU-minutes."]}}